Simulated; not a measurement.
{"formula": "Ca7SeBr12", "space_group": "R-3", "property": "effective masses", "method": {"name": "r²SCAN+rVV10 without spin–orbit coupling or phonons, as the bare bands' conductivity masses, averaged over each edge's carriers at 300 K", "program": "The DFT code and BoltzTraP2 26.3.1", "known_error": "We have no test on bands as narrow as its holes', whose masses depend strongly on the functional, and whose real carriers often hop as small polarons, while in our tests the electrons' masses of 12 semiconductors were 8% off HSE06's."}, "notes": ["A carrier's mass is the harmonic mean over directions.", "The distance to the next band is the least at one k-point, among the states within 0.1 eV of the edge.", "Spin–orbit coupling splits a degenerate valence top, and can make the holes' density-of-states mass lighter.", "Coordinates of k are in the reciprocal axes of the conventional cell.", "The remaining notes are on the crystal's structure and ground state.", "The gap of a halide in r²SCAN+rVV10 is typically 25 to 35% too narrow, by our tests."], "values": {"electron_mass_mₑ": 0.82, "electron_masses_by_direction_mₑ": {"in the ab plane": 0.78, "along c": 0.91}, "electron_density_of_states_mass_mₑ": 2.0, "effective_density_of_conduction_states_at_300_K_per_cm3": 7.2e+19, "conduction_bottom_at": "zone-boundary point k = (0.5, 0.5, 0)", "distance_to_the_next_conduction_band_eV": 0.27, "hole_mass_mₑ": 3.3, "hole_masses_by_direction_mₑ": {"in the ab plane": 3.0, "along c": 4.0}, "hole_density_of_states_mass_mₑ": 4.9, "effective_density_of_valence_states_at_300_K_per_cm3": 2.8e+20, "valence_top_at": "Γ", "distance_to_the_next_valence_band_eV": 0.0}, "structure": {"cell": {"a": 14.854, "c": 10.212}, "sites": [["Ca", "3a", 0, 0, 0], ["Ca", "18f", 0.0453, 0.1812, 0.3314], ["Se", "3b", 0, 0, 0.5], ["Br", "18f", 0.0284, 0.5864, 0.1606], ["Br", "18f", 0.0452, 0.1731, 0.8308]], "relaxed_in": "r²SCAN+rVV10", "starting_structure": "a calculated one from the Alexandria database"}, "ground_state": {"method": "r²SCAN+rVV10", "program": "dft", "energy_above_hull_meV_per_atom": 20, "magnetic_order": "none"}, "notes_on_the_results": {"notes": ["Two bands meet at the valence top, to within 5 meV."]}, "run_times": {"this_property": ["r²SCAN+rVV10 single point with band energies, 6 runs (20 atoms, 3×3×3 k-mesh): from 11 s (bands at 19 k-points) to 42 s (bands at 262 k-points) on 16 vCPUs, summing to 2.8 min.", "BoltzTraP2, band interpolation and Boltzmann transport (20 atoms, 10 bands, 666 irreducible k-points): 24 s on 4 vCPUs (AMD EPYC).", "Together these used 46 vCPU-minutes."]}}